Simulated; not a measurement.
{"formula": "NaAgPuBr5", "space_group": "C2/c", "property": "electric field gradients and quadrupole couplings", "method": {"name": "r²SCAN+U (U = 1 eV on Pu)", "program": "dft", "known_error": "In our tests on 74 crystals, none a known magnet or with a U, 83 quadrupole couplings lay typically 10% from the measured ones, but small ones can be far off, and in four salts with nearly degenerate d orbitals Fe's Mössbauer splittings were mostly 1.6 to 3 times too large."}, "notes": ["The gradients are for atoms at rest. Vzz is the tensor's principal value of largest size. A coupling is the size of eQVzz/h, for the isotope's tabulated quadrupole moment Q (Stone, IAEA, INDC(NDS)-0833, 2021). A site's number counts its element's sites in the structure's order.", "Spin–orbit coupling is left out, which can move the gradients at and beside Pu. In our tests it moved some heavy elements' by next to nothing, and Bi's in Bi₂Se₃ by over half.", "The gradients are those of the magnetic state, whose order, uneven filling of the orbitals or slight distortion can give a site a gradient or an asymmetry that the structure's symmetry forbids. Where it makes a site's atoms differ, the largest is given. An NQR line leaves out the hyperfine field of that order, which would split it.", "The remaining notes are on the crystal's structure and ground state.", "With spin–orbit coupling a gap in r²SCAN+U is usually too narrow, so it needn't be nearer the real one than the gap without.", "r²SCAN+U can choose the wrong magnetic order, or give one to a crystal that really has none."], "caution": "Some of these results are doubtful; see the notes after them.", "structure": {"cell": {"a": 8.14, "b": 13.463, "c": 10.533, "beta": 109.12}, "sites": [["Na", "4e", 0, 0.4443, 0.25], ["Ag", "4e", 0, 0.7225, 0.25], ["Pu", "4a", 0, 0, 0], ["Br", "4e", 0, 0.0914, 0.25], ["Br", "8f", 0.1657, 0.4059, 0.9557], ["Br", "8f", 0.1911, 0.1692, 0.6375]], "relaxed_in": "r²SCAN+U (U = 1 eV on Pu)", "starting_structure": "a calculated one from the Alexandria database"}, "values": {"sites": {"Na": {"Vzz_1e21_V_per_m2": 0.91, "asymmetry": 0.6, "isotope": "23Na", "quadrupole_coupling_size_MHz": 2.28, "highest_NQR_line_MHz": 1.21}, "Ag": {"Vzz_1e21_V_per_m2": 2.94, "asymmetry": 0.6}, "Pu": {"Vzz_1e21_V_per_m2": null}, "Br1": {"Vzz_1e21_V_per_m2": 9.78, "asymmetry": 0.26, "Vzz_axis": "along c", "isotope": "79Br", "quadrupole_coupling_size_MHz": 73.0, "highest_NQR_line_MHz": 36.9}, "Br2": {"Vzz_1e21_V_per_m2": 11.8, "asymmetry": 0.38, "Vzz_axis": "at 22° to its shortest bond (to Ag)", "isotope": "79Br", "quadrupole_coupling_size_MHz": 88.1, "highest_NQR_line_MHz": 45.1}, "Br3": {"Vzz_1e21_V_per_m2": 12.2, "asymmetry": 0.98, "isotope": "79Br", "quadrupole_coupling_size_MHz": 91.4, "highest_NQR_line_MHz": 52.6}}}, "ground_state": {"method": "r²SCAN+U", "program": "dft", "energy_above_hull_meV_per_atom": 42, "magnetic_order": "ferromagnetic", "kind_of_order_is_decided_in_this_method": false}, "notes_on_the_results": {"notes": ["In 10²¹ V/m², Vzz comes out as +12.0 (asymmetry 0.79) at Pu. That isn't given as a value, since the f shell may be partly filled, and this calculation can't be relied on for which of its orbitals are filled.", "By Löwdin's projections, Br1's p orbital along the axis of Vzz holds 1.72 electrons, and the two across it 1.82 each on average; Br2's p orbital along the axis of Vzz holds 1.77 electrons, and the two across it 1.86 each on average; Br3's p orbital along the axis of Vzz holds 1.77 electrons, and the two across it 1.85 each on average. These counts move charge from anions to cations, so they compare only between sites with like neighbours, and to about 0.03 electron. In our tests an imbalance of under 0.2 electron followed the gradient poorly.", "Where the asymmetry is near 1, Vzz's sign and axis say little.", "The remaining notes are on the crystal's structure and ground state.", "The ground state's moments on plutonium are the spins alone, without the orbital moments that spin–orbit coupling brings. The real moments on plutonium, and their order, may be quite different, or they may vanish.", "The magnetic order is undecided, since the lowest states are too close to rank with confidence.", "The gap depends on the order: in r²SCAN+U and on the same k-points, another state, with opposed spins and no net moment, has a gap that is 0.05 eV wider.", "The electrons with a U may settle in several states, and this is the lowest that a search found in this cell."]}, "run_times": {"this_property": ["r²SCAN+U single point with electric field gradients (16 atoms, 96 k-points, spin-polarised): 79 s on 16 vCPUs (Intel Xeon).", "r²SCAN+U single point (16 atoms, 96 k-points, spin-polarised): 76 s on 16 vCPUs (Intel Xeon).", "Together these used 41 vCPU-minutes."]}}